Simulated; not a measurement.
{"formula": "Ba2Cu5F14", "space_group": "C2/c", "property": "dielectric response", "method": {"name": "r²SCAN finite displacements for the vibrations and the Born charges, by forces and Berry phases, and HSE06 perturbation theory for the electronic permittivity, at 0 K, in its magnetic order", "program": "dft", "known_error": "In our tests of this method on magnetic insulators in which HSE06 gave a value, most of them with a U, the electronic permittivity was typically 5% from the measured one (12 crystals, whose mean errors reached 10%), and the static one typically 7% (15, many measured at room temperature, whose mean errors reached 21%)."}, "notes": ["Perturbation theory here doesn't take r²SCAN with spin, so the electronic permittivity is HSE06's, on the same structure.", "The indices and the reflectance, at normal incidence, hold well below the gap and above the vibrations, and the polarisability is by Clausius and Mossotti's relation. A single permittivity is a mean over directions, and the single index and the reflectance follow from the mean electronic permittivity. The principal indices are listed lowest first, and the birefringence is their spread.", "Tensors have x along a and y in the plane of a and b, and a Born tensor is that of the atom at its site's listed position, with a row for each direction of the field. An element's sites are numbered in the structure's order.", "The listed frequencies are harmonic, at Γ and transverse, with each degenerate set given once, and a negative one is imaginary. Stability away from Γ wasn't calculated.", "The remaining notes are on the crystal's structure and ground state.", "r²SCAN can choose the wrong magnetic order, or give one to a crystal that really has none."], "caution": "Some of these results are doubtful; see the notes after them.", "values": {"static_permittivity": null, "electronic_permittivity": 2.44, "ionic_permittivity": null, "refractive_index": 1.56, "principal_refractive_indices": [1.54, 1.572, 1.576], "birefringence": 0.037, "reflectance_below_the_gap": 0.048, "electronic_polarisability_Å3_per_formula_unit": 21.5, "static_permittivity_tensor": null, "electronic_permittivity_tensor": [[2.48, 0, -0.01], [0, 2.47, 0], [-0.01, 0, 2.37]], "born_charges_e": [{"site": "Ba", "mean": 2.74, "tensor": [[2.72, -0.24, 0.19], [-0.03, 2.85, 0.11], [0.03, 0.06, 2.65]]}, {"site": "Cu1", "mean": 2.17, "tensor": [[2.1, 0, 0.07], [0, 2.19, 0], [0.13, 0, 2.23]]}, {"site": "Cu2", "mean": 1.99, "tensor": [[2.09, 0.02, -0.12], [-0.08, 2.26, -0.04], [-0.13, 0, 1.62]]}, {"site": "Cu3", "mean": 2.05, "tensor": [[2.29, 0.04, -0.19], [0.06, 1.89, 0.14], [-0.05, 0.24, 1.98]]}, {"site": "F1", "mean": -1.12, "tensor": [[-0.95, -0.05, 0.12], [0.01, -1.68, 0.16], [0.11, 0.23, -0.73]]}, {"site": "F2", "mean": -1.14, "tensor": [[-0.88, 0.02, 0.16], [0, -1.58, 0.12], [0.18, 0.21, -0.97]]}, {"site": "F3", "mean": -1.11, "tensor": [[-1.23, -0.02, -0.05], [-0.19, -0.85, 0], [-0.11, 0.05, -1.25]]}, {"site": "F4", "mean": -1.03, "tensor": [[-0.94, -0.08, -0.34], [-0.19, -0.94, -0.06], [-0.42, -0.07, -1.23]]}, {"site": "F5", "mean": -1.05, "tensor": [[-1.51, 0.06, 0.17], [0.02, -0.75, 0.09], [0.31, 0.05, -0.89]]}, {"site": "F6", "mean": -1.26, "tensor": [[-1.6, 0.06, 0.28], [-0.04, -1.01, -0.03], [0.17, -0.04, -1.17]]}, {"site": "F7", "mean": -1.16, "tensor": [[-1.05, 0.06, -0.25], [-0.08, -1.29, 0.16], [-0.15, 0.2, -1.14]]}], "infrared_active_frequencies_cm-1": [-13, 45, 72, 74, 76, 78, 99, 101, 106, 111, 115, 122, 130, 130, 139, 139, 146, 148, 152, 158, 164, 168, 169, 173, 183, 188, 202, 207, 211, 220, 221, 228, 241, 249, 252, 257, 263, 274, 278, 290, 292, 294, 306, 310, 335, 335, 373, 376, 419, 436, 437, 444, 452, 455, 489, 491, 500, 511, 532, 547], "permittivity_that_each_adds": null, "other_optical_frequencies_cm-1": [27, 48, 59, 72, 74, 80, 86, 86, 93, 102, 105, 111, 113, 118, 128, 131, 138, 139, 152, 154, 155, 158, 166, 166, 169, 183, 183, 192, 196, 202, 206, 228, 229, 235, 239, 246, 258, 264, 266, 267, 279, 279, 288, 300, 300, 307, 326, 330, 332, 361, 386, 423, 423, 431, 441, 457, 462, 482, 485, 504, 511, 525, 551], "highest_polar_longitudinal_frequency_cm-1": 578}, "structure": {"cell": {"a": 18.123, "b": 6.637, "c": 10.358, "beta": 117.19}, "sites": [["Ba", "8f", 0.1628, 0.1165, 0.1299], ["Cu", "4e", 0, 0.1471, 0.25], ["Cu", "8f", 0.0353, 0.3592, 0.6399], ["Cu", "8f", 0.1751, 0.3808, 0.4921], ["F", "8f", 0.0314, 0.0742, 0.6412], ["F", "8f", 0.0364, 0.3526, 0.1327], ["F", "8f", 0.0769, 0.3711, 0.8883], ["F", "8f", 0.1094, 0.1482, 0.3955], ["F", "8f", 0.1409, 0.3407, 0.6408], ["F", "8f", 0.2223, 0.3654, 0.3633], ["F", "8f", 0.2506, 0.4211, 0.1059]], "relaxed_in": "r²SCAN", "starting_structure": "a measured one from the Crystallography Open Database"}, "ground_state": {"method": "r²SCAN", "program": "dft", "energy_above_hull_meV_per_atom": 0, "magnetic_order": "antiferromagnetic"}, "notes_on_the_results": {"notes": ["The static permittivity is too unsure to count as a result. A polar vibration, at 13i cm⁻¹, is too near zero to tell whether the crystal would distort, since for such a vibration a real frequency under 47 cm⁻¹ can't be told from an imaginary one. From the electrons and the real vibrations alone, the static permittivity would be 8.25 along b, and from 7.00 to 9.48 in the plane of a and c, with a mean of 8.24. That leaves out a polar vibration that came out imaginary or at zero, so a real crystal's value may be far higher for a field along that vibration's dipole.", "The lowest optical vibration's kinetic energy is 78% F and 21% Cu, and the highest one's 79% F and 21% Cu.", "By site, the lowest vibration's kinetic energy is 30% F2, 25% F1, 18% Cu2 and 17% F5.", "Where the gap without exact exchange is narrow or closed, as it is here, HSE06's electronic permittivity can be far off.", "The structure's symmetry forbids piezoelectricity.", "For comparison, the crystal was relaxed again and calculated wholly in PBEsol, with a U of 7 eV on Cu. Its volume there is 0.7% smaller. Its gap on the k-mesh is then 2.97 eV. That gives a mean electronic permittivity of 2.75 and a static one of 11.0, with the lowest vibration at 30 cm⁻¹. That relaxation, and any run in PBEsol with phonons or Berry phases, count in this record's times, but not in its values.", "The remaining notes are on the crystal's structure and ground state.", "Without a U, the gap in r²SCAN of a compound with moments on an open d shell can be several times too narrow."]}, "run_times": {"this_property": ["r²SCAN finite-difference Γ-point phonons with their ground state (42 atoms, 45 k-points, spin-polarised): 47 min on 16 vCPUs (AMD EPYC).", "r²SCAN single point with Berry-phase polarisation, 64 runs (42 atoms, 144 k-points, spin-polarised): 63 s to 8.1 min each on 16 vCPUs, summing to 3.7 h.", "HSE06 single point (42 atoms, 24 k-points, spin-polarised): 7.3 min on 16 vCPUs (Intel Xeon).", "HSE06 DFPT permittivity and Born charges with their ground state (42 atoms, 24 k-points, further k-points of its own for the field's response, spin-polarised): 61 min on 32 vCPUs (Intel Xeon).", "PBEsol+U single point, 3 runs (42 atoms, spin-polarised): from 21 s (24 k-points) to 83 s (72 k-points) on 16 vCPUs (AMD EPYC), summing to 2.2 min.", "PBEsol+U search for the lowest filling of the orbitals (42 atoms, 9 k-points, spin-polarised, light settings): 76 s on 16 vCPUs (AMD EPYC).", "PBEsol+U relaxation (42 atoms, 24 k-points, spin-polarised, 6 steps): 62 s on 16 vCPUs (AMD EPYC).", "PBEsol+U single point with band energies, 2 runs (42 atoms, 72 k-points, spin-polarised): 99 s (bands at 39 k-points) and 2.3 min (bands at 63 k-points) on 16 vCPUs (AMD EPYC).", "PBEsol+U DFPT Γ-point phonons, permittivity and Born charges with their ground state (42 atoms, 24 k-points, further k-points of its own for the field's response, spin-polarised): 7.4 min on 16 vCPUs (AMD EPYC).", "Together these used 110 vCPU-hours."]}}